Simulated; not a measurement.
{"formula": "C7H6AgClO3", "space_group": "C2/c", "property": "Bader charges", "method": {"name": "r²SCAN+rVV10, with Bader's analysis of the density", "program": "our DFT code", "known_error": "In our tests on over 100 crystals, our DFT code's and VASP's mean charges of an element differed by 0.01 e in the median, and by about 0.3 e at most, in perchlorates, where our DFT code's match a calculation with all the electrons."}, "notes": ["Sites are numbered by element in the order of the structure's list, and are given only where an element's atoms differ by 0.05 e or more.", "A Bader charge is not an oxidation state: in a salt it's usually smaller, and in an alloy it also counts how the atoms share the space.", "Our own script averages the atoms' charges, and gives any maximum of the density on a bond between two like atoms of a non-metal or metalloid to those atoms.", "The remaining notes are on the crystal's structure and ground state.", "r²SCAN+rVV10 puts Cu's and Ag's filled d levels too high, so such a compound's gap is typically 0.6 to 1.1 eV too narrow, and can close."], "structure": {"cell": {"a": 35.519, "b": 4.144, "c": 10.961, "beta": 105.78}, "sites": [["Ag", "8f", 0.0055, 0.2388, 0.0996], ["H", "8f", 0.0573, 0.0448, 0.8398], ["H", "8f", 0.0588, 0.3354, 0.3398], ["H", "8f", 0.1135, 0.4034, 0.9794], ["H", "8f", 0.1333, 0.0733, 0.8278], ["H", "8f", 0.1775, 0.4072, 0.4552], ["H", "8f", 0.1979, 0.1119, 0.3053], ["C", "8f", 0.0805, 0.4521, 0.6657], ["C", "8f", 0.1192, 0.343, 0.6539], ["C", "8f", 0.1319, 0.4388, 0.5496], ["C", "8f", 0.1431, 0.1471, 0.7466], ["C", "8f", 0.1675, 0.3332, 0.5358], ["C", "8f", 0.1791, 0.0422, 0.7348], ["C", "8f", 0.1905, 0.1319, 0.628], ["O", "8f", 0.0515, 0.1471, 0.3844], ["O", "8f", 0.0614, 0.3545, 0.0818], ["O", "8f", 0.0685, 0.357, 0.7583], ["Cl", "8f", 0.2336, 0.0191, 0.1066]], "relaxed_in": "r²SCAN+rVV10", "starting_structure": "a measured one from the Crystallography Open Database"}, "values": {"mean_charges_e": {"Ag": 0.61, "H": 0.27, "C": 0.24, "O": -1.23, "Cl": -0.24}, "charges_of_unlike_sites_e": {"H1": 0.65, "H2": 0.64, "H3": 0.1, "H4": 0.07, "H5": 0.07, "H6": 0.08, "C1": 1.68, "C2": 0.0, "C3": -0.01, "C4": -0.03, "C5": 0.01, "C6": 0.02, "C7": 0.04, "O1": -1.22, "O2": -1.18, "O3": -1.3}, "mean_basin_volumes_Å3": {"Ag": 22.5, "H": 4.6, "C": 9.8, "O": 15.4, "Cl": 29.1}}, "ground_state": {"method": "r²SCAN+rVV10", "program": "our DFT code", "energy_above_hull_meV_per_atom": 238, "magnetic_order": "none"}, "notes_on_the_results": {"notes": ["The remaining notes are on the crystal's structure and ground state.", "Its volume ends 11% smaller and its cell's c ends 11% shorter than in the measured structure from which it began. The calculation leaves out thermal and zero-point expansion."]}, "run_times": {"this_property": ["Our DFT code, r²SCAN+rVV10 single point with Bader charges (72 atoms, 60 k-points): 86 s on 16 vCPUs (Intel Xeon)."]}}